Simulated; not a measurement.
{"formula": "Ca2LaMoO6", "space_group": "P2_1/c", "property": "a calculation that gave no result", "of": {"calculation": "magnetocrystalline anisotropy", "settings": {"functional": "r2SCAN", "self-consistent": false}}, "method": {"name": "magnetocrystalline anisotropy, for the crystal as relaxed in r²SCAN+U (U = 2.7 eV on Mo)", "program": "dft"}, "notes": ["The remaining notes are on the crystal's structure and ground state.", "The gap in r²SCAN+U may be too narrow, but a U on Mo or W can also open a gap in a crystal that is really a metal.", "r²SCAN+U can choose the wrong magnetic order, or give one to a crystal that really has none.", "A U can give moments to a compound with one d electron that really has none, as it does the metal SrVO₃, and VO₂, whose ions really pair."], "caution": "The crystal's structure or ground state is in some doubt; see the notes after the results.", "structure": {"cell": {"a": 5.608, "b": 5.981, "c": 9.964, "beta": 124.37}, "sites": [["Ca", "4e", 0.2283, 0.0523, 0.7379], ["La", "2a", 0, 0, 0], ["Mo", "2d", 0.5, 0, 0.5], ["O", "4e", 0.1694, 0.1598, 0.4566], ["O", "4e", 0.2492, 0.7197, 0.4149], ["O", "4e", 0.3999, 0.0769, 0.2755]], "relaxed_in": "r²SCAN+U (U = 2.7 eV on Mo)", "starting_structure": "a guess, made by putting other elements into a known structure and scaling its cell"}, "ground_state": {"method": "r²SCAN+U", "program": "dft", "energy_above_hull_meV_per_atom": 85, "magnetic_order": "ferromagnetic", "kind_of_order_is_decided_in_this_method": false}, "notes_on_the_results": {"notes": ["The anisotropy is not settled, since second variation couldn't be solved, and self-consistent runs alone aren't made for an order of so low a symmetry. The finest k-mesh has 168 points, with a smearing of 0.1 eV.", "The remaining notes are on the crystal's structure and ground state.", "The crystal's relaxation moved far from the starting structure.", "The magnetic order is undecided, since the lowest states are too close to rank with confidence.", "The gap depends on the order: in r²SCAN+U and on the same k-points, another state, with opposed spins and no net moment, has a gap that is 0.37 eV wider."]}, "run_times": {"this_calculation": ["r²SCAN single point with force-theorem magnetic anisotropy, stopped by an error (20 atoms, 60 k-points, spin-polarised): 56 s on 16 vCPUs (AMD EPYC).", "r²SCAN single point, 2 runs (20 atoms, spin-polarised): 23 s (60 k-points) and 37 s (168 k-points) on 16 vCPUs (AMD EPYC).", "pymatgen, Ewald sums of magnetic dipoles: 1 s on 4 vCPUs (AMD EPYC).", "Together these used 31 vCPU-minutes."]}}